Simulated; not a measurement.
{"formula": "Rh5Zn4Ge", "space_group": "P4/mmm", "property": "plasma frequency and Fermi velocity", "method": {"name": "r²SCAN", "program": "The DFT code and BoltzTraP2 26.3.1", "known_error": "In our tests on 28 metals, its plasma frequencies missed the measured ones by 13% in the median and were mostly too high, most of all in the magnets Fe and FeSn, at 1.7 and 2.6 times the measured."}, "notes": ["BoltzTraP2 interpolated the bands from 952 irreducible k-points. The sums over the Fermi surface are at 300 K, without spin–orbit coupling. The plasma frequency is Drude's, unscreened. All electrons are taken to have one mean free path λ, which isn't calculated. Correlations that make electrons heavier are left out."], "structure": {"cell": {"a": 2.996, "c": 14.916}, "sites": [["Rh", "1a", 0, 0, 0], ["Rh", "2g", 0, 0, 0.199], ["Rh", "2g", 0, 0, 0.4042], ["Zn", "2h", 0.5, 0.5, 0.0991], ["Zn", "2h", 0.5, 0.5, 0.2947], ["Ge", "1d", 0.5, 0.5, 0.5]], "relaxed_in": "r²SCAN", "starting_structure": "a calculated one from the Alexandria database"}, "values": {"plasma_frequency_eV": 5.21, "rms_fermi_velocity_1e5_m_per_s": 6.59, "resistivity_times_mean_free_path_1e-16_ohm_m2": 12.5, "lowest_plasma_frequency_eV": 3.81, "highest_plasma_frequency_eV": 5.78, "resistivity_times_mean_free_path_along_best_axis_1e-16_ohm_m2": 10.0, "resistivity_times_mean_free_path_along_worst_axis_1e-16_ohm_m2": 24.1}, "ground_state": {"method": "r²SCAN", "program": "dft", "energy_above_hull_meV_per_atom": 60, "magnetic_order": "none"}, "notes_on_the_results": {"notes": ["The plasma frequency is 5.78 eV in the ab plane and 3.81 along c, with a root mean square of 5.21. On their own k-mesh, these sums have 0.32 states per eV and atom at the Fermi level.", "The resistivity times λ is 10.0 × 10⁻¹⁶ Ω m² in the ab plane and 24.1 along c, with a harmonic mean of 12.5."]}, "run_times": {"this_property": ["r²SCAN single point with band energies (10 atoms, 324 k-points, bands at 70 k-points): 17 s on 4 vCPUs (AMD EPYC).", "r²SCAN single point with band energies, 6 runs (10 atoms, 324 k-points): from 9 s (bands at 156 k-points) to 20 s (bands at 320 k-points) on 16 vCPUs (AMD EPYC), summing to 90 s.", "BoltzTraP2, band interpolation and Boltzmann transport, 4 runs (10 atoms, 12 bands): from 8 s (70 irreducible k-points) to 13 s (952 irreducible k-points) on 4 vCPUs (AMD EPYC), summing to 38 s.", "Together these used 28 vCPU-minutes."]}}